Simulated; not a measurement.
{"formula": "C4H18B10N2", "space_group": "C2/c", "property": "relaxed structure and formation energy", "method": {"name": "r²SCAN+rVV10", "program": "dft", "known_error": "On molecular and organic crystals with hydrogen in our tests, none with a Hubbard U, it put 14 formation energies 0.1 eV per atom below their measured enthalpies, and made volumes 5% too small, on average. Its competing phases and elements may have used any of our builds. Put on one zero, their energies agreed within 0.13 meV per atom in nine of ten, but about one magnetic run in fifty ended in another state."}, "notes": ["The hull is built from a list of measured and predicted phases of these elements, in the same method. Most of those were relaxed by a learned potential and then loosely by DFT, which in a few left the potential's cell as it was.", "The formation energy leaves out zero-point energy, which matters with so much hydrogen.", "The cohesive energy is relative to free atoms, and not to free molecules.", "An organic compound can lie far above the hull and still keep, since its bonds change only over high barriers.", "The groups are judged by their atoms' distances, and leave out bonds to metals.", "A label such as C1 counts that element's sites, in the structure's order.", "The formation energy is relative to graphite, H₂ molecules, α-rhombohedral B and N₂ molecules.", "Our list of phases has no other structure of this formula, so none was compared.", "In a crystal of molecules, the gap in r²SCAN+rVV10 was typically 35 to 45% narrower than by G₀W₀ in our tests."], "structure": {"cell": {"a": 15.005, "b": 10.859, "c": 7.677, "beta": 112.27}, "sites": [["C", "8f", 0.2041, 0.097, 0.3178], ["C", "8f", 0.2271, 0.4194, 0.4943], ["H", "8f", 0.0511, 0.0385, 0.8922], ["H", "8f", 0.0595, 0.2192, 0.4282], ["H", "8f", 0.0785, 0.4409, 0.6775], ["H", "8f", 0.0819, 0.1285, 0.6761], ["H", "8f", 0.1171, 0.3464, 0.073], ["H", "8f", 0.1606, 0.3705, 0.4781], ["H", "8f", 0.2068, 0.219, 0.8308], ["H", "8f", 0.2102, 0.4828, 0.9676], ["H", "8f", 0.2435, 0.1161, 0.6061], ["B", "8f", 0.0336, 0.2155, 0.5572], ["B", "8f", 0.0485, 0.3447, 0.7067], ["B", "8f", 0.0674, 0.2929, 0.9346], ["B", "8f", 0.0799, 0.1344, 0.9698], ["B", "8f", 0.123, 0.215, 0.8024], ["N", "8f", 0.1499, 0.1116, 0.1665]], "relaxed_in": "r²SCAN+rVV10", "before_relaxation": {"source": "a measured one from the Crystallography Open Database", "space_group": "C2/c", "cell": {"a": 15.187, "b": 11.127, "c": 7.762, "beta": 112.66}, "sites": [["C", "8f", 0.2052, 0.0979, 0.3173], ["C", "8f", 0.2253, 0.4195, 0.4949], ["H", "8f", 0.0514, 0.0399, 0.8968], ["H", "8f", 0.0574, 0.219, 0.4296], ["H", "8f", 0.0767, 0.4345, 0.6769], ["H", "8f", 0.0775, 0.1301, 0.6801], ["H", "8f", 0.118, 0.3411, 0.0711], ["H", "8f", 0.1605, 0.3704, 0.4798], ["H", "8f", 0.2049, 0.2152, 0.827], ["H", "8f", 0.21, 0.4846, 0.9708], ["H", "8f", 0.2464, 0.1145, 0.6055], ["B", "8f", 0.0327, 0.2139, 0.5573], ["B", "8f", 0.0481, 0.3405, 0.7071], ["B", "8f", 0.0674, 0.2898, 0.9341], ["B", "8f", 0.0797, 0.1344, 0.9685], ["B", "8f", 0.1227, 0.2134, 0.8034], ["N", "8f", 0.151, 0.113, 0.1676]]}}, "values": {"formation_energy_eV_per_atom": -0.079, "energy_above_hull_meV_per_atom": 253, "cohesive_energy_eV_per_atom": 4.36, "band_gap_eV": 3.21, "gap_is_direct": false, "least_direct_gap_eV": 3.23, "density_g_per_cm3": 1.16, "volume_Å3_per_atom": 8.51, "magnetic_order": "none", "covalent_groups_of_non_metals_per_formula_unit": {"C4H18B10N2": 1}, "dimensions_of_bonding": 0, "is_polar": false, "nearest_neighbours_Å": {"C–H": 1.09, "C–N": 1.15, "H–B": 1.19}, "neighbours": {"C1": "1 N at 1.15 Å and 1 C at 1.43 Å (N–C–C 179°)", "C2": "3 H at 1.09 Å and 1 C at 1.43 Å", "H1, H2, H3, H5 and H7": "1 B at 1.19 to 1.20 Å", "H4": "2 B at 1.32 Å (89° apart)", "H6, H8 and H9": "1 C at 1.09 Å", "B1 and B5": "2 H at 1.19 to 1.32 Å (109° apart) and 4 B at 1.75 to 1.86 Å", "B2 and B3": "1 H at 1.19 Å and 5 B at 1.74 to 1.81 Å", "B4": "1 H at 1.20 Å, 1 N at 1.50 Å and 3 B (1 at 1.74 and 2 at 1.86 Å)", "N": "1 C at 1.15 Å and 1 B at 1.50 Å (C–N–B 178°)"}, "lowest_mixture_of_other_formulas": [{"formula": "CH4", "space_group": "I-43m", "share_of_atoms": 0.467, "formation_energy_eV_per_atom": -0.258, "structure_is_from": "the Materials Project"}, {"formula": "(NH4)2B12H12", "space_group": "Fm-3", "share_of_atoms": 0.265, "formation_energy_eV_per_atom": -0.274, "structure_is_from": "the Materials Project"}, {"formula": "B13C2", "space_group": "R-3m", "share_of_atoms": 0.182, "formation_energy_eV_per_atom": -0.093, "structure_is_from": "the Materials Project"}, {"formula": "BN", "space_group": "P6_3/mmc", "share_of_atoms": 0.086, "formation_energy_eV_per_atom": -1.409, "structure_is_from": "the Materials Project"}], "energy_above_that_mixture_meV_per_atom": 253}, "measured": ["Measured at 95 K: a = 15.187 Å, b = 11.127 Å, c = 7.762 Å and β = 112.66° (Inorganic Chemistry, 2011; COD 4324086). The relaxed volume is 4.4% smaller. In the measured cell, the relaxed fractional coordinates put every atom within 0.09 Å of its measured place.", "Measured: volume 8.90 Å³/atom (95 K, diffraction)."], "notes_on_the_results": {"notes": ["DFT reaches this structure both by itself and after a learned potential has taken the relaxation's first steps. No distortion of lower symmetry was looked for, except any that an order of spins or orbitals brings, so the crystal may be unstable against one.", "The strongest bonds, judged by their lengths, form separate C₄H₁₈B₁₀N₂ groups, and the shortest contact between those is H–H at 2.17 Å. Between atoms other than H it is C–N at 3.32 Å.", "No moments survive from a start with parallel spins.", "The band gap is indirect, from a point near k = (0.27, 0, −0.26) to the zone-boundary point k = (1, 0, 0). The least direct gap lies at Γ. Here k is in the reciprocal axes of the conventional cell."]}, "run_times": {"relaxation_and_ground_state": ["The learned potential PET-MAD, first guess at the structure, which DFT may not use (68 atoms): 22 s on 4 vCPUs (Intel Xeon).", "r²SCAN+rVV10 single point, 2 runs (68 atoms, 18 k-points, spin-polarised): 12 to 13 s each on 16 vCPUs (AMD EPYC).", "r²SCAN+rVV10 relaxation, 4 runs (68 atoms): from 11 s (12 k-points, 6 steps) to 22 s (18 k-points, 12 steps) on 16 vCPUs (AMD EPYC), summing to 60 s.", "r²SCAN+rVV10 single point with band energies, 2 runs (68 atoms, 24 k-points): 11 s (bands at 51 k-points) and 11 s (bands at 22 k-points) on 16 vCPUs (AMD EPYC).", "Together these used 30 vCPU-minutes."]}}